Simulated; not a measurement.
{"formula": "ZnCO3", "space_group": "R-3c", "property": "surface energy and band edges", "of": {"face": "(0 1 -1 8)", "termination": "O, with ZnCO at 0.47 Å beneath it as cut"}, "method": {"name": "r²SCAN on a slab, with HSE06 for the band edges that are marked so", "program": "dft", "known_error": "In our tests on ten faces, ionisation energies were on average 0.4 eV off in HSE06 and 0.8 in r²SCAN, and up to 1.1 and 1.7 too low (MgO), and seven faces' affinities 0.3 and 0.4 eV off on average, and up to 0.9 and 1.2; the surface energy is untested."}, "notes": ["The band edges are the crystal's own, and leave out the face's states in the gap.", "The cut breaks 14.5 Zn–O (2.11 Å) bonds per nm², for the two new faces together.", "The slab is bare and stoichiometric. A learned potential (PET-OMat) chose its cut and starting positions, from which r²SCAN relaxed it, with its middle held. A reconstruction may have been missed.", "The remaining notes are on the crystal's structure and ground state.", "The gap in r²SCAN is typically 20 to 30% too narrow, by our tests."], "caution": "The crystal's structure or ground state is in some doubt; see the notes after the results.", "values": {"surface_energy_J_per_m2": 0.71, "ionisation_energy_eV": 7.21, "electron_affinity_eV": 2.81, "ionisation_energy_hse06_eV": 8.18, "electron_affinity_hse06_eV": 2.35, "gap_at_face_eV": 3.86, "filled_surface_states_above_valence_top_eV": 0.54, "tensile_surface_stress_averaged_over_directions_N_per_m": 0.9, "outer_atoms_move_out_from_slab_middle_A": {"O": -0.09}}, "structure": {"cell": {"a": 4.65, "c": 14.959}, "sites": [["Zn", "6b", 0, 0, 0], ["C", "6a", 0, 0, 0.25], ["O", "18e", 0.2763, 0, 0.25]], "relaxed_in": "r²SCAN", "starting_structure": "a measured one from the Crystallography Open Database", "slab": {"atoms": 100, "thickness_A": 17.0, "surface_cell": {"a": 4.65, "b": 11.84, "gamma": 90.0}}}, "ground_state": {"method": "r²SCAN", "program": "dft", "energy_above_hull_meV_per_atom": 0, "magnetic_order": "none"}, "notes_on_the_results": {"notes": ["The remaining notes are on the crystal's structure and ground state.", "Learned potentials relaxed some other structures of this formula and put them higher, and DFT didn't calculate them, so one may still be lower."]}, "run_times": {"this_property": ["The learned potential PET-OMat, first guess at the structure, which DFT may not use (10 atoms): 13 s on 4 vCPUs (Intel Xeon).", "The learned potential PET-OMat, screening and relaxations of candidate slabs, 3 runs (at most 128 atoms): from 2.1 min (1 face) to 6.3 min (13 faces) on 16 vCPUs, summing to 12 min.", "r²SCAN relaxation in a fixed cell, 6 runs (cell with vacuum): from 13 s (40 atoms, 12 k-points, 6 steps) to 90 s (180 atoms, 4 k-points, 5 steps) on 16 vCPUs (AMD EPYC), summing to 4.0 min.", "r²SCAN single point, 8 runs (cell with vacuum): from 11 s (40 atoms, 15 k-points) to 68 s (180 atoms, 6 k-points) on 16 vCPUs (AMD EPYC), summing to 3.6 min.", "r²SCAN single point, 4 runs: from 7 s (10 atoms, 150 k-points) to 24 s (20 atoms, 78 k-points) on 4 vCPUs (AMD EPYC), summing to 59 s.", "r²SCAN single point with band energies, 3 runs (cell with vacuum): from 28 s (60 atoms, 15 k-points, bands at 22 k-points) to 2.5 min (180 atoms, 6 k-points, bands at 14 k-points) on 16 vCPUs (AMD EPYC), summing to 4.0 min.", "r²SCAN single point with band energies, 2 runs (10 atoms, bands at 1 k-point): 5 s (108 k-points) and 6 s (4×4×4 k-mesh) on 4 vCPUs (AMD EPYC).", "HSE06 single point with band energies (10 atoms, 4×4×4 k-mesh, bands at 2 k-points): 12 s on 16 vCPUs (AMD EPYC).", "HSE06 single point, 3 runs (cell with vacuum): from 33 s (40 atoms, 6 k-points) to 3.0 min (120 atoms, 4 k-points) on 16 vCPUs (AMD EPYC), summing to 4.9 min.", "Together these used 7.7 vCPU-hours.", "These runs were for 3 cuts of its faces together."]}}